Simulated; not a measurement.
{"formula": "MoFeNi", "space_group": "C2/m", "property": "plasma frequency and Fermi velocity", "method": {"name": "r²SCAN", "program": "The DFT code and BoltzTraP2 26.3.1", "known_error": "In our tests on 28 metals, its plasma frequencies missed the measured ones by 13% in the median and were mostly too high, most of all in the magnets Fe and FeSn, at 1.7 and 2.6 times the measured."}, "notes": ["BoltzTraP2 interpolated the bands from 706 irreducible k-points. The sums over the Fermi surface are at 300 K, without spin–orbit coupling. The plasma frequency is Drude's, unscreened. All electrons are taken to have one mean free path λ, which isn't calculated. Correlations that make electrons heavier are left out.", "These are the figures of the magnetic order that is given, and can change much with that order.", "The remaining notes are on the crystal's structure and ground state.", "r²SCAN puts the magnetic metals Cr, Fe and Co too low in energy beside many of their compounds, so one that has been made can seem unstable, most of all where that element is among its competing phases.", "r²SCAN can give a metal moments that are too large, or that the real one lacks, and can choose the wrong order."], "structure": {"cell": {"a": 4.502, "b": 7.755, "c": 4.538, "beta": 108.82}, "sites": [["Mo", "2a", 0, 0, 0], ["Mo", "2d", 0, 0.5, 0.5], ["Fe", "4g", 0, 0.327, 0], ["Ni", "4h", 0, 0.1693, 0.5]], "relaxed_in": "r²SCAN", "starting_structure": "a calculated one from the Alexandria database"}, "values": {"plasma_frequency_eV": 4.21, "rms_fermi_velocity_1e5_m_per_s": 3.46, "resistivity_times_mean_free_path_1e-16_ohm_m2": 10.8, "lowest_plasma_frequency_eV": 3.77, "highest_plasma_frequency_eV": 4.89, "resistivity_times_mean_free_path_along_best_axis_1e-16_ohm_m2": 8.76, "resistivity_times_mean_free_path_along_worst_axis_1e-16_ohm_m2": 12.8, "spin_polarisation_of_current_percent": 33}, "ground_state": {"method": "r²SCAN", "program": "dft", "energy_above_hull_meV_per_atom": 188, "magnetic_order": "ferromagnetic"}, "notes_on_the_results": {"notes": ["The plasma frequency is 4.89 eV along [101], 3.87 along [10−1] and 3.77 along b, with a root mean square of 4.21.", "The resistivity times λ is 8.76 × 10⁻¹⁶ Ω m² along [101], 11.7 along [10−1] and 12.8 along b, with a harmonic mean of 10.8.", "The mean plasma frequency is 3.44 eV for the majority spin and 2.43 eV for the minority spin, which add in squares. In these sums the two spins have 0.27 and 0.44 states per eV and atom, with root-mean-square velocities of 4.58 and 2.54 × 10⁵ m/s. With one relaxation time, the current's spin polarisation is 33%, in favour of the majority spin."]}, "run_times": {"this_property": ["r²SCAN single point with band energies, 3 runs (6 atoms, 1,440 k-points, spin-polarised): from 22 s (bands at 281 k-points) to 38 s (bands at 706 k-points) on 16 vCPUs (AMD EPYC), summing to 84 s.", "BoltzTraP2, band interpolation and Boltzmann transport, 2 runs (6 atoms, 10 bands): 10 s (281 irreducible k-points) and 11 s (706 irreducible k-points) on 4 vCPUs (Intel Xeon).", "Together these used 24 vCPU-minutes."]}}